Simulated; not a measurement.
{"formula": "Sr2NiIrO6", "space_group": "P1", "property": "shifts of the vibrations at Γ with pressure", "method": {"name": "harmonic modes at Γ, from force constants by displacements in r²SCAN+U, in cells with 2% less and more volume, with the shape and atoms relaxed, in the same magnetic order", "program": "The DFT code, with our own scripts for the modes and their slopes", "known_error": "We haven't tested a magnet's slopes against measurement, but in 14 insulators without moments, half of 62 measured slopes, all under 10 cm⁻¹ per GPa, were met within 0.4."}, "notes": ["A Grüneisen parameter is −d ln ν/d ln V, and a slope is that times the frequency over the bulk modulus, both at zero pressure and 0 K.", "In our tests, two codes' Grüneisen parameters differed by up to 0.15 for lines above 170 cm⁻¹, and mostly by up to 0.4 for those from 90 to 150, and none under 90 was compared. For a line near 90 cm⁻¹ that pressure softens fast, they were −5.9 and −4.4.", "Polar modes are taken at their transverse frequencies.", "The cell's angles change too, so the axes' changes needn't add up to the volume's.", "Wavevectors q are in the reciprocal axes of the conventional cell.", "The values leave out spin–orbit coupling.", "The remaining notes are on the crystal's structure and ground state.", "The crystal's structure is within 0.1 Å of space group C2/m.", "With spin–orbit coupling a gap in r²SCAN+U is usually too narrow, so it needn't be nearer the real one than the gap without.", "The magnetic orders were compared without spin–orbit coupling, which is strong on Ir, and can change which is lowest.", "r²SCAN+U can choose the wrong magnetic order, or give one to a crystal that really has none."], "caution": "Some of these results are doubtful; see the notes after them.", "structure": {"cell": {"a": 5.537, "b": 5.543, "c": 5.561, "alpha": 60.83, "beta": 60.2, "gamma": 60.16}, "sites": [["Sr", "1a", 0, 0, 0], ["Sr", "1a", 0.5004, 0.4941, 0.5048], ["Ni", "1a", 0.2497, 0.2453, 0.2543], ["Ir", "1a", 0.7504, 0.746, 0.7533], ["O", "1a", 0.0224, 0.4798, 0.9661], ["O", "1a", 0.471, 0.0178, 0.547], ["O", "1a", 0.5072, 0.9354, 0.05], ["O", "1a", 0.5417, 0.4705, 0.9613], ["O", "1a", 0.9647, 0.0182, 0.5382], ["O", "1a", 0.9933, 0.5645, 0.4502]], "relaxed_in": "r²SCAN+U (U = 2.4 eV on Ni)", "starting_structure": "a calculated one from the Materials Project"}, "values": {"highest_mode_slope_cm-1_per_GPa": 5.5, "highest_mode_gruneisen_parameter": 1.1, "least_gruneisen_parameter_of_modes_from_50_cm-1": 0.47, "modes": [{"frequency_cm-1": 68, "symmetry": "A", "allowed_in": "Raman and infrared", "gruneisen_parameter": 2.2, "slope_cm-1_per_GPa": 1.0, "kinetic_energy_and_motion": "O 95%"}, {"frequency_cm-1": 73, "symmetry": "A", "allowed_in": "Raman and infrared", "gruneisen_parameter": 2.8, "slope_cm-1_per_GPa": 1.3, "kinetic_energy_and_motion": "O 97%"}, {"frequency_cm-1": 132, "symmetry": "A", "allowed_in": "Raman and infrared", "gruneisen_parameter": 2.9, "slope_cm-1_per_GPa": 2.6, "kinetic_energy_and_motion": "Sr 67%, Ir 19%"}, {"frequency_cm-1": 135, "symmetry": "A", "allowed_in": "Raman and infrared", "gruneisen_parameter": 2.2, "slope_cm-1_per_GPa": 2.0, "kinetic_energy_and_motion": "Sr 78%"}, {"frequency_cm-1": 139, "symmetry": "A", "allowed_in": "Raman and infrared", "gruneisen_parameter": 2.3, "slope_cm-1_per_GPa": 2.1, "kinetic_energy_and_motion": "Sr 89%"}, {"frequency_cm-1": 143, "symmetry": "A", "allowed_in": "Raman and infrared", "gruneisen_parameter": 1.9, "slope_cm-1_per_GPa": 1.8, "kinetic_energy_and_motion": "Sr 90%"}, {"frequency_cm-1": 147, "symmetry": "A", "allowed_in": "Raman and infrared", "gruneisen_parameter": 2.0, "slope_cm-1_per_GPa": 1.9, "kinetic_energy_and_motion": "Sr 88%"}, {"frequency_cm-1": 156, "symmetry": "A", "allowed_in": "Raman and infrared", "gruneisen_parameter": 2.0, "slope_cm-1_per_GPa": 2.0, "kinetic_energy_and_motion": "Sr 65%, Ir 22%"}, {"frequency_cm-1": 197, "symmetry": "A", "allowed_in": "Raman and infrared", "gruneisen_parameter": 1.37, "slope_cm-1_per_GPa": 1.8, "kinetic_energy_and_motion": "O 85%"}, {"frequency_cm-1": 224, "symmetry": "A", "allowed_in": "Raman and infrared", "gruneisen_parameter": 2.25, "slope_cm-1_per_GPa": 3.4, "kinetic_energy_and_motion": "Ni 74%, O 22%"}, {"frequency_cm-1": 233, "symmetry": "A", "allowed_in": "Raman and infrared", "gruneisen_parameter": 2.56, "slope_cm-1_per_GPa": 4.0, "kinetic_energy_and_motion": "Ni 77%"}, {"frequency_cm-1": 241, "symmetry": "A", "allowed_in": "Raman and infrared", "gruneisen_parameter": 2.65, "slope_cm-1_per_GPa": 4.2, "kinetic_energy_and_motion": "Ni 80%"}, {"frequency_cm-1": 256, "symmetry": "A", "allowed_in": "Raman and infrared", "gruneisen_parameter": 0.84, "slope_cm-1_per_GPa": 1.4, "kinetic_energy_and_motion": "O 94%"}, {"frequency_cm-1": 287, "symmetry": "A", "allowed_in": "Raman and infrared", "gruneisen_parameter": 1.27, "slope_cm-1_per_GPa": 2.4, "kinetic_energy_and_motion": "O 91%"}, {"frequency_cm-1": 313, "symmetry": "A", "allowed_in": "Raman and infrared", "gruneisen_parameter": 1.0, "slope_cm-1_per_GPa": 2.1, "kinetic_energy_and_motion": "O 88%"}, {"frequency_cm-1": 319, "symmetry": "A", "allowed_in": "Raman and infrared", "gruneisen_parameter": 0.47, "slope_cm-1_per_GPa": 1.0, "kinetic_energy_and_motion": "O 71%, Ir 28%"}, {"frequency_cm-1": 337, "symmetry": "A", "allowed_in": "Raman and infrared", "gruneisen_parameter": 0.7, "slope_cm-1_per_GPa": 1.6, "kinetic_energy_and_motion": "O 72%, Ir 24%"}, {"frequency_cm-1": 362, "symmetry": "A", "allowed_in": "Raman and infrared", "gruneisen_parameter": 1.07, "slope_cm-1_per_GPa": 2.6, "kinetic_energy_and_motion": "O 83%"}, {"frequency_cm-1": 379, "symmetry": "A", "allowed_in": "Raman and infrared", "gruneisen_parameter": 0.7, "slope_cm-1_per_GPa": 1.8, "kinetic_energy_and_motion": "O 98%"}, {"frequency_cm-1": 389, "symmetry": "A", "allowed_in": "Raman and infrared", "gruneisen_parameter": 0.7, "slope_cm-1_per_GPa": 1.8, "kinetic_energy_and_motion": "O 100%"}, {"frequency_cm-1": 409, "symmetry": "A", "allowed_in": "Raman and infrared", "gruneisen_parameter": 0.86, "slope_cm-1_per_GPa": 2.3, "kinetic_energy_and_motion": "O 100%"}, {"frequency_cm-1": 587, "symmetry": "A", "allowed_in": "Raman and infrared", "gruneisen_parameter": 1.98, "slope_cm-1_per_GPa": 7.7, "kinetic_energy_and_motion": "O 100%; stretches Ir–O and Ni–O"}, {"frequency_cm-1": 590, "symmetry": "A", "allowed_in": "Raman and infrared", "gruneisen_parameter": 2.04, "slope_cm-1_per_GPa": 8.0, "kinetic_energy_and_motion": "O 100%; stretches Ir–O and Ni–O"}, {"frequency_cm-1": 612, "symmetry": "A", "allowed_in": "Raman and infrared", "gruneisen_parameter": 1.73, "slope_cm-1_per_GPa": 7.0, "kinetic_energy_and_motion": "O 93%; stretches Ir–O and Ni–O"}, {"frequency_cm-1": 621, "symmetry": "A", "allowed_in": "Raman and infrared", "gruneisen_parameter": 1.83, "slope_cm-1_per_GPa": 7.5, "kinetic_energy_and_motion": "O 94%; stretches Ir–O and Ni–O"}, {"frequency_cm-1": 629, "symmetry": "A", "allowed_in": "Raman and infrared", "gruneisen_parameter": 1.71, "slope_cm-1_per_GPa": 7.1, "kinetic_energy_and_motion": "O 94%; stretches Ir–O and Ni–O"}, {"frequency_cm-1": 758, "symmetry": "A", "allowed_in": "Raman and infrared", "gruneisen_parameter": 1.1, "slope_cm-1_per_GPa": 5.5, "kinetic_energy_and_motion": "O 100%; stretches Ir–O and Ni–O"}], "bulk_modulus_GPa": 151, "percent_change_of_axes_for_1_percent_of_volume": {"a": 0.36, "b": 0.33, "c": 0.33}}, "ground_state": {"method": "r²SCAN+U", "program": "dft", "energy_above_hull_meV_per_atom": 0, "magnetic_order": "antiferromagnetic"}, "notes_on_the_results": {"notes": ["Its harmonic spectrum, by frozen waves, has a mode of 48i cm⁻¹ at q = (0, 1/2, 1/2), so the crystal may distort at 0 K, and all of this is for the undistorted structure.", "The remaining notes are on the crystal's structure and ground state.", "The crystal's relaxation began in space group I4/m with 10 atoms in the primitive cell, and didn't keep that symmetry.", "The crystal has moments on Ir, which has no U, and in our tests on such compounds the gap in r²SCAN+U was typically a third of HSE06's."]}, "run_times": {"this_property": ["r²SCAN+U relaxation in a fixed cell, 11 runs (20 atoms, 168 k-points, spin-polarised): from 1.7 min (4 steps) to 3.7 min (7 steps) on 16 vCPUs (AMD EPYC), summing to 28 min.", "r²SCAN+U finite-difference Γ-point phonons with their ground state, 3 runs (20 atoms, 108 k-points, spin-polarised): 17 to 41 min each on 16 vCPUs (AMD EPYC), summing to 77 min.", "Together these used 28 vCPU-hours."]}}